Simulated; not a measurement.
{"material": "amorphous SiO₂/largely crystalline HfO₂ with an oxide layer of Mg, at 10.9×10¹⁴ cations/cm²", "family": "thinner and thicker dipole layers between amorphous silica and largely crystalline hafnia", "design": {"dopant": "Mg", "codopant": null, "share": 50, "cations": 12}, "added_cations_1e14_per_cm2": {"Mg": 10.88}, "method": "Learned potentials made this structure. NEP89 quenched the two films, and PET-MAD relaxed them, and then, with every mass set to 25 u, melted the middle of the stack at 5000 K, held it at 3200 K for 4.5 ps, cooled it to 1400 K in 9 ps and then to 100 K, and relaxed it. r²SCAN at 500 eV (PAW, Γ point, dipole correction) then relaxed it for up to 12 steps, towards 0.12 eV/Å. Atoms tagged 0 stayed where the potentials put them, and those tagged 2 moved as one body. The undoped stacks' and crystalline oxides' values were calculated beforehand in the DFT code, with the same PAW files. A threshold shift is the vacuum step of a blank, which is the same stack with a layer of HfO₂, less this stack's. The blank's layer has as many cations as this one. What HSE06 adds to the blank is taken from a blank with eight. No cell was tested for whether bonds still join the silica to the hafnia.", "check_against_measurements": "At this dose the method failed its check. With La, Al and Y, mean shifts from the blank were 0.37 V off, where predicting no shift gives 0.29, though the three came out in the measured order. From the stack with no layer, which wasn't the check's zero, they were 0.20 V off. The measured values were interpolated or scaled from other doses, and the other elements and quantities are unchecked at this one. Measured with Mg alone, in other stacks: −0.2 V (Ritzenthaler et al., ICICDT 2015) and −0.5 V (Sato et al., VLSI Symposium 2008), both at unknown doses.", "limits": "There is no silicon channel, gate metal or fixed charge, and the layer was put at the interface by hand. The potentials have no explicit long-range electrostatics. PET-MAD's energies favour large dipoles more than r²SCAN's do, so it probably exaggerates differences between layers. The slab's free faces can set its gap. The melt's height is fixed by an assumed volume for each oxide, which the added thickness mostly repeats.", "note": "This is one small glass. Its step scatters from glass to glass by 0.6 to 1.2 V, depending on the layer, so only the mean of many is a prediction. A state's shares are as the DFT code divides it among the atoms, and another division would give other shares.", "zero_of_the_shifts": "The blank only adds HfO₂ to HfO₂, which should shift nothing, yet its vacuum step lies 0.41 ± 0.05 V from that of the stack with no layer, for an unknown cause. So the zero of these shifts is unsure by about that much, and those from the blank were mostly more negative than the measured ones.", "threshold_shift_of_all_cells_V": {"mean": -0.498, "standard_error": 0.091, "cells": 128, "mean_from_the_stack_with_no_layer": -0.088}, "r2SCAN": {"vacuum_step_hafnia_less_silica_eV": -0.562, "slab_gap_eV": 3.351, "highest_filled_state_shares": {"Si": 0.0, "O": 0.94, "Hf": 0.06, "Mg": 0.0}, "lowest_empty_state_shares": {"Si": 0.0, "O": 0.43, "Hf": 0.57, "Mg": 0.0}, "threshold_shift_V": -0.08, "largest_force_left_eV_per_angstrom": 0.101, "dopants": {"Mg": {"effective_coordination_number": 4.63, "oxygen_bond_angstrom": 2.063, "share_of_its_oxygens_on_Si": 0.42, "share_of_its_oxygens_on_Hf": 0.71}}, "Si_O_Si_bridges": 40, "oxygens_on_one_Si": 16, "O_O_bonds": 0}, "structure_from_the_learned_potentials": {"cell_angstrom": [10.5, 10.5, 29.0], "elements": "Si Si O O Si O Si O Si Si O O O O O O Si O O Si O O Si O O O O O Si O O O O Si O O Si Si O O Si O Si Si O O Si Si O O O O O O Si O O O O O O O Si O O Si O Si Si O O Si O O O O O O Hf O Hf O O O Hf O O O O O O O Hf O O Hf O O O Hf O Hf Hf Hf Hf O Hf O Hf Hf O Hf O O O O O Hf O O Hf Hf O O Hf Hf O O O O O O O O O Hf Hf O O O Hf O Hf Hf O O O Mg O O Mg Mg Mg O Mg O O O O Mg Mg Mg O Mg Mg O Mg Mg", "tags": "010100001110000111011110010011111110011000011100010101100011100111101110222111122111211111221222111121221221211221212112212121111211122211211112111111111111111111111111", "positions_angstrom": [[4.026, 0.804, 6.11], [9.79, 2.029, 15.926], [7.85, 9.579, 5.264], [6.14, 7.653, 9.632], [6.425, 9.243, 6.021], [7.815, 1.216, 8.477], [9.622, 6.257, 5.939], [5.628, 2.714, 8.757], [3.802, 9.018, 11.774], [3.019, 4.225, 11.74], [9.019, 5.037, 11.893], [0.784, 2.546, 5.419], [5.471, 4.987, 5.47], [0.204, 5.222, 5.238], [9.85, 6.064, 7.558], [5.32, 9.342, 11.276], [7.008, 2.181, 9.545], [0.277, 10.456, 11.522], [6.724, 6.075, 7.531], [6.659, 6.239, 9.112], [10.266, 4.483, 9.656], [3.572, 3.885, 10.24], [8.818, 4.721, 10.312], [9.876, 7.841, 5.592], [8.093, 5.905, 5.429], [1.805, 9.735, 9.331], [2.8, 4.302, 5.358], [1.184, 4.244, 7.431], [8.673, 4.113, 13.239], [6.821, 1.428, 10.977], [1.577, 6.283, 9.14], [1.946, 1.544, 9.749], [2.339, 2.911, 12.39], [4.688, 4.022, 9.076], [5.638, 5.159, 9.7], [3.598, 0.368, 7.643], [8.024, 10.09, 8.387], [1.758, 6.832, 10.675], [3.811, 8.798, 13.402], [4.524, 2.376, 5.954], [1.084, 0.961, 5.722], [5.212, 10.276, 5.637], [9.383, 9.387, 5.833], [6.703, 8.657, 10.755], [0.296, 3.127, 16.611], [4.095, 1.383, 17.101], [1.238, 4.073, 5.82], [2.177, 0.593, 8.432], [4.113, 4.438, 7.611], [1.51, 9.742, 14.479], [6.049, 7.687, 5.623], [3.085, 7.761, 10.997], [2.629, 0.649, 5.241], [7.976, 9.466, 9.92], [7.368, 1.416, 12.565], [6.734, 9.429, 7.624], [9.28, 9.691, 7.439], [1.032, 0.646, 7.31], [8.137, 6.054, 9.722], [7.919, 3.468, 9.888], [0.381, 7.421, 11.239], [10.432, 10.447, 5.14], [4.257, 4.004, 6.053], [8.224, 0.066, 12.946], [7.407, 4.696, 13.975], [1.632, 0.168, 10.692], [2.93, 10.376, 11.624], [0.467, 5.274, 8.451], [3.113, 9.866, 14.484], [7.564, 8.13, 11.993], [6.268, 9.845, 14.99], [6.55, 6.152, 5.936], [5.518, 9.803, 23.048], [7.984, 8.384, 21.705], [2.968, 9.927, 23.161], [3.841, 4.015, 18.153], [9.199, 7.908, 17.963], [0.238, 1.218, 21.115], [5.941, 5.166, 15.234], [10.491, 9.954, 23.204], [9.82, 1.38, 22.851], [6.839, 9.972, 19.447], [0.227, 8.299, 21.134], [4.225, 6.292, 15.633], [9.587, 4.718, 22.718], [6.605, 8.297, 17.336], [5.222, 3.273, 15.352], [6.844, 1.012, 17.23], [10.415, 1.547, 14.533], [9.143, 5.059, 17.753], [3.079, 6.584, 23.089], [8.008, 4.532, 21.534], [2.848, 10.151, 17.626], [0.583, 3.043, 22.998], [8.453, 6.41, 23.179], [6.739, 9.988, 21.478], [1.57, 5.051, 17.374], [8.94, 9.22, 15.72], [5.374, 5.012, 21.031], [2.542, 3.036, 17.036], [5.548, 1.328, 21.242], [5.512, 8.268, 19.013], [4.223, 8.266, 22.599], [1.913, 3.039, 21.472], [5.608, 1.205, 15.558], [2.736, 8.293, 21.185], [1.624, 9.99, 21.555], [9.751, 8.322, 13.487], [4.275, 1.08, 22.852], [0.272, 4.617, 18.91], [8.35, 2.793, 15.848], [9.645, 8.059, 22.756], [0.393, 6.47, 23.06], [5.483, 8.266, 21.021], [2.813, 4.832, 21.244], [6.751, 7.12, 14.797], [5.8, 1.77, 23.86], [5.322, 4.927, 18.976], [2.437, 3.653, 15.086], [8.67, 2.99, 23.56], [6.949, 6.358, 21.661], [8.158, 9.815, 17.554], [8.058, 0.9, 22.13], [0.242, 4.726, 21.052], [4.342, 4.967, 22.753], [7.765, 8.742, 14.108], [6.353, 3.129, 18.986], [1.55, 10.054, 19.433], [1.48, 2.985, 19.356], [3.499, 3.044, 22.922], [9.353, 2.856, 19.068], [6.84, 6.536, 19.535], [4.274, 6.762, 18.55], [5.571, 6.796, 23.035], [2.753, 1.175, 21.33], [1.706, 6.494, 21.49], [7.904, 3.34, 17.747], [9.515, 10.077, 19.125], [6.031, 4.323, 23.54], [1.622, 1.199, 17.466], [0.298, 8.37, 18.952], [4.314, 9.884, 18.872], [0.148, 1.255, 18.917], [6.86, 2.837, 22.62], [4.053, 4.676, 12.938], [1.946, 5.493, 11.666], [1.114, 6.498, 14.777], [5.312, 8.159, 15.658], [3.726, 0.872, 14.438], [3.67, 9.268, 15.938], [7.827, 6.594, 17.782], [0.388, 8.325, 15.342], [0.038, 6.471, 13.016], [6.604, 5.068, 17.159], [5.583, 1.167, 18.892], [1.563, 8.392, 17.327], [1.025, 6.516, 19.459], [8.486, 2.623, 12.654], [9.563, 0.908, 17.094], [2.884, 5.585, 14.384], [1.04, 2.95, 13.806], [3.97, 2.781, 13.785], [10.11, 4.381, 13.992], [0.316, 4.967, 15.811], [2.795, 6.591, 17.274], [6.122, 1.686, 13.535], [10.351, 10.41, 13.496], [9.495, 8.822, 11.45]]}, "structure_after_r2SCAN": {"cell_angstrom": [10.5, 10.5, 29.0], "elements": "Si Si O O Si O Si O Si Si O O O O O O Si O O Si O O Si O O O O O Si O O O O Si O O Si Si O O Si O Si Si O O Si Si O O O O O O Si O O O O O O O Si O O Si O Si Si O O Si O O O O O O Hf O Hf O O O Hf O O O O O O O Hf O O Hf O O O Hf O Hf Hf Hf Hf O Hf O Hf Hf O Hf O O O O O Hf O O Hf Hf O O Hf Hf O O O O O O O O O Hf Hf O O O Hf O Hf Hf O O O Mg O O Mg Mg Mg O Mg O O O O Mg Mg Mg O Mg Mg O Mg Mg", "tags": "010100001110000111011110010011111110011000011100010101100011100111101110222111122111211111221222111121221221211221212112212121111211122211211112111111111111111111111111", "positions_angstrom": [[4.026, 0.804, 6.11], [9.748, 1.953, 15.773], [7.85, 9.579, 5.264], [6.1, 7.66, 9.567], [6.425, 9.243, 6.021], [7.815, 1.216, 8.477], [9.622, 6.257, 5.939], [5.628, 2.714, 8.757], [3.792, 8.98, 11.693], [3.005, 4.178, 11.679], [9.0, 5.005, 11.861], [0.784, 2.546, 5.419], [5.471, 4.987, 5.47], [0.204, 5.222, 5.238], [9.85, 6.064, 7.558], [5.296, 9.354, 11.198], [7.002, 2.183, 9.524], [0.238, 10.4, 11.45], [6.724, 6.075, 7.531], [6.643, 6.238, 9.106], [10.265, 4.491, 9.655], [3.551, 3.854, 10.184], [8.802, 4.724, 10.279], [9.876, 7.841, 5.592], [8.093, 5.905, 5.429], [1.81, 9.715, 9.294], [2.8, 4.302, 5.358], [1.184, 4.244, 7.431], [8.633, 4.024, 13.163], [6.789, 1.398, 10.921], [1.612, 6.257, 9.095], [1.923, 1.525, 9.751], [2.305, 2.866, 12.298], [4.694, 4.019, 9.063], [5.629, 5.156, 9.707], [3.598, 0.368, 7.643], [8.024, 10.09, 8.387], [1.769, 6.799, 10.628], [3.807, 8.7, 13.305], [4.524, 2.376, 5.954], [1.084, 0.961, 5.722], [5.212, 10.276, 5.637], [9.383, 9.387, 5.833], [6.669, 8.642, 10.701], [0.247, 3.041, 16.483], [4.058, 1.286, 16.984], [1.238, 4.073, 5.82], [2.177, 0.593, 8.432], [4.113, 4.438, 7.611], [1.493, 9.636, 14.35], [6.049, 7.687, 5.623], [3.098, 7.724, 10.905], [2.629, 0.649, 5.241], [7.964, 9.445, 9.9], [7.362, 1.348, 12.488], [6.734, 9.429, 7.624], [9.28, 9.691, 7.439], [1.032, 0.646, 7.31], [8.125, 6.07, 9.716], [7.91, 3.472, 9.848], [0.378, 7.376, 11.154], [10.432, 10.447, 5.14], [4.257, 4.004, 6.053], [8.196, -0.015, 12.834], [7.319, 4.576, 13.828], [1.604, 0.131, 10.659], [2.893, 10.323, 11.596], [0.467, 5.274, 8.451], [3.09, 9.771, 14.368], [7.509, 8.049, 11.915], [6.229, 9.759, 14.837], [6.55, 6.152, 5.936], [5.499, 9.716, 22.842], [7.965, 8.297, 21.5], [2.949, 9.84, 22.956], [3.83, 3.888, 18.025], [9.174, 7.826, 17.775], [0.222, 1.154, 20.912], [5.859, 5.07, 15.071], [10.472, 9.868, 22.999], [9.801, 1.293, 22.646], [6.818, 9.877, 19.246], [0.206, 8.204, 20.934], [4.173, 6.221, 15.472], [9.568, 4.631, 22.513], [6.582, 8.216, 17.144], [5.165, 3.181, 15.25], [6.81, 0.942, 17.078], [10.41, 1.453, 14.41], [9.152, 4.992, 17.503], [3.06, 6.498, 22.883], [7.989, 4.445, 21.329], [2.815, 10.061, 17.485], [0.564, 2.956, 22.792], [8.434, 6.323, 22.974], [6.72, 9.902, 21.273], [1.57, 4.962, 17.217], [8.927, 9.168, 15.572], [5.363, 4.916, 20.827], [2.508, 2.934, 16.918], [5.529, 1.241, 21.037], [5.499, 8.165, 18.822], [4.204, 8.18, 22.394], [1.894, 2.952, 21.267], [5.576, 1.117, 15.437], [2.717, 8.207, 20.98], [1.605, 9.903, 21.349], [9.722, 8.243, 13.369], [4.256, 0.993, 22.646], [0.245, 4.534, 18.721], [8.307, 2.704, 15.648], [9.626, 7.972, 22.551], [0.374, 6.383, 22.855], [5.466, 8.173, 20.825], [2.794, 4.745, 21.039], [6.742, 7.016, 14.671], [5.782, 1.684, 23.654], [5.31, 4.838, 18.776], [2.395, 3.571, 14.964], [8.651, 2.903, 23.355], [6.93, 6.272, 21.456], [8.124, 9.745, 17.408], [8.04, 0.813, 21.925], [0.233, 4.63, 20.852], [4.323, 4.88, 22.548], [7.727, 8.658, 14.002], [6.363, 3.053, 18.806], [1.516, 9.97, 19.244], [1.469, 2.899, 19.128], [3.48, 2.957, 22.717], [9.332, 2.803, 18.897], [6.84, 6.455, 19.331], [4.263, 6.667, 18.342], [5.552, 6.709, 22.83], [2.734, 1.089, 21.125], [1.687, 6.407, 21.285], [7.892, 3.256, 17.562], [9.493, 9.995, 18.957], [6.012, 4.236, 23.334], [1.569, 1.083, 17.263], [0.264, 8.282, 18.766], [4.277, 9.763, 18.72], [0.111, 1.182, 18.725], [6.841, 2.75, 22.415], [4.055, 4.6, 12.867], [1.955, 5.469, 11.633], [1.058, 6.412, 14.668], [5.277, 8.062, 15.497], [3.691, 0.778, 14.315], [3.655, 9.175, 15.812], [7.806, 6.518, 17.548], [0.37, 8.241, 15.242], [-0.008, 6.405, 12.919], [6.58, 4.974, 16.975], [5.544, 1.087, 18.727], [1.528, 8.303, 17.147], [0.986, 6.433, 19.263], [8.494, 2.543, 12.551], [9.484, 0.858, 16.95], [2.81, 5.505, 14.267], [0.999, 2.882, 13.704], [3.928, 2.687, 13.693], [10.054, 4.287, 13.931], [0.238, 4.903, 15.722], [2.762, 6.527, 17.092], [6.116, 1.627, 13.45], [10.312, 10.307, 13.419], [9.467, 8.752, 11.368]]}, "run_times": ["melt and quench of 2 cells with the learned potential PET-MAD, 64 runs (168 atoms): 2,048 to 5,435 s each on 4 vCPUs (AMD EPYC, Intel Xeon).", "r²SCAN relaxation, 128 runs (168 atoms): 111 to 1,016 s each on 16 vCPUs (AMD EPYC, Intel Xeon).", "HSE06 single point, 4 runs (168 atoms): 385 to 671 s each on 16 vCPUs (AMD EPYC, Intel Xeon)."]}